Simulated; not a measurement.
{"material": "β-AlGaO₃/β-Al₀.₇₅Ga₁.₂₅O₃ on β-Al₀.₇₅Ga₁.₂₅O₃(010)", "family": "junctions of β-Ga₂O₃'s alloys", "design": {"substrate": "beta-Al0.75Ga1.25O3", "face": "010", "first": "beta-AlGaO3", "second": "beta-Al0.75Ga1.25O3"}, "junction": "β-AlGaO₃/β-Al₀.₇₅Ga₁.₂₅O₃ on β-Al₀.₇₅Ga₁.₂₅O₃(010)", "structure": "β-gallia", "substrate": "β-Al₀.₇₅Ga₁.₂₅O₃", "face": "(010)", "method": {"program": "dft", "version": "0.2.0 for most permittivities and relaxations of superlattices", "settings": "PAW at 520 eV. Each layer is relaxed in r²SCAN as a strained bulk crystal. Its band edges are those of a dielectric-dependent hybrid, which is PBE0 with its share of exact exchange set once to the inverse of the layer's electronic permittivity in r²SCAN. r²SCAN adds the shifts from a finer k-mesh and from spin–orbit coupling. The potentials at the atoms of an r²SCAN superlattice line up the two layers, whose middles are held while the interfaces relax, and the barriers are the mean of its two interfaces'."}, "check_against_measurements": {"summary": "The barrier for electrons was compared with 10 measured junctions of β-(Al,Ga)₂O₃ on β-Ga₂O₃ (Bhuiyan et al., 2020, 2021 and 2023; Wakabayashi et al., 2018), each a valence offset from photoemission plus measured gaps, with up to 52% Al, which was rounded to eighths. Its mean error was 0.07 eV in a value and 0.12 eV in a change between two junctions, but nine of the ten come from one laboratory and are uncertain by 0.15 to 0.2 eV, and four are on (100), which isn't offered here since its calculated value depends by up to 0.2 eV on where the alloy's cell is cut. The barrier for holes, on which the type of alignment rests, failed its check, and the face's effect, alloys with In or more Al, other substrates and the gaps are unchecked.", "properties": {"barrier for electrons": {"bar": "met", "least_change_taken_as_resolved": "0.2 eV"}}, "failed": {"barrier for holes": "an error in a change of 0.133 eV, against a bar of 0.06 and 0.125 for predicting no change"}}, "warnings": "An alloy is one small ordered cell, the interfaces are undoped, and the atoms don't vibrate. Whether a layer could be grown, or would relax its strain, separate or take another structure, is untested.", "definitions": "The barrier for electrons is the second layer's conduction edge less the first's, and that for holes is the first's valence edge less the second's. Of the four methods, the last is the result, and the only one that the check against measurements speaks of. The substrate only sets the lattice in the plane. Strain is positive under tension, against a lattice that in an alloy is interpolated linearly between calculated ones.", "barriers_from_the_first_layer_into_the_second_eV": {"r²SCAN": {"electrons": -0.306, "holes": 0.07}, "HSE06": {"electrons": -0.296, "holes": 0.045}, "dielectric-dependent hybrid": {"electrons": -0.334, "holes": -0.029}, "that hybrid with spin–orbit coupling": {"electrons": -0.334, "holes": -0.029}}, "calculated_alignment": "between straddling and staggered, as one barrier is under 0.1 eV", "layers": [{"material": "β-AlGaO₃", "is_an_ordered_model_of_an_alloy": true, "strains_along_the_cell_vectors_in_the_plane_percent": [0.42, 0.46], "principal_strains_in_the_plane_percent": [0.41, 0.48], "strain_along_the_growth_percent": -0.97, "mean_bonds_A": {"Al–O": 1.93, "Ga–O in tetrahedra": 1.843}, "electronic_permittivity_r2scan": 3.34, "share_of_exact_exchange": 0.299, "orbitals_of_the_edges_r2scan": {"valence": {"O 2p": 0.981, "Ga 4p": 0.007}, "conduction": {"O 2s": 0.307, "O 2p": 0.059, "Al 3s": 0.195, "Ga 4s": 0.426, "Ga 4p": 0.011}}, "gap_eV": {"r²SCAN": 3.926, "HSE06": 5.076, "dielectric-dependent hybrid": 6.336, "that hybrid with spin–orbit coupling": 6.336}, "structure_before_relaxing_A": {"symbols": ["O", "O", "O", "O", "O", "O", "O", "O", "O", "O", "O", "O", "Al", "Al", "Al", "Al", "Ga", "Ga", "Ga", "Ga"], "cell": [[5.738, 0.0, 0.0], [-2.903396, 11.732079, 0.0], [0.0, 0.0, 2.96609]], "positions": [[0.15212, 1.935793, 0.0], [2.728206, 2.02965, 0.0], [0.034582, 5.819111, 0.0], [2.800022, 5.912968, 0.0], [0.106397, 9.70243, 0.0], [2.682484, 9.796286, 0.0], [4.25172, 0.046928, 1.483045], [1.558095, 3.83639, 1.483045], [4.134182, 3.930247, 1.483045], [-1.299578, 7.801833, 1.483045], [1.276508, 7.895689, 1.483045], [-1.417117, 11.685151, 1.483045], [2.949113, 3.988907, 0.0], [-0.114509, 7.743172, 0.0], [1.337189, 1.877133, 1.483045], [1.497415, 9.854947, 1.483045], [4.300404, 1.055887, 0.0], [-1.4658, 10.676192, 0.0], [-0.014102, 4.810153, 1.483045], [2.848706, 6.921927, 1.483045]]}, "structure_after_relaxing_A": {"symbols": ["O", "O", "O", "O", "O", "O", "O", "O", "O", "O", "O", "O", "Al", "Al", "Al", "Al", "Ga", "Ga", "Ga", "Ga"], "cell": [[5.738, 0.0, 0.0], [-2.903396, 11.732079, 0.0], [0.0, 0.0, 2.945059]], "positions": [[0.19355, 1.927363, 0.0], [2.715837, 2.057651, -0.0], [0.034072, 5.883899, -0.0], [2.800532, 5.848181, 0.0], [0.118767, 9.674428, 0.0], [2.641053, 9.804716, -0.0], [4.25223, -0.017859, 1.472529], [1.570465, 3.808388, 1.472529], [4.092751, 3.938677, 1.472529], [-1.258148, 7.793403, 1.472529], [1.264139, 7.923691, 1.472529], [-1.417626, 11.749938, 1.472529], [2.921299, 3.988523, -0.0], [-0.086695, 7.743556, -0.0], [1.365003, 1.877516, 1.472529], [1.469601, 9.854563, 1.472529], [4.309933, 1.069809, 0.0], [-1.475329, 10.66227, -0.0], [-0.023631, 4.79623, 1.472529], [2.858235, 6.935849, 1.472529]]}}, {"material": "β-Al₀.₇₅Ga₁.₂₅O₃", "is_an_ordered_model_of_an_alloy": true, "strains_along_the_cell_vectors_in_the_plane_percent": [0.0, 0.0], "principal_strains_in_the_plane_percent": [-0.0, 0.0], "strain_along_the_growth_percent": -0.58, "mean_bonds_A": {"Al–O": 1.932, "Ga–O": 1.984, "Ga–O in tetrahedra": 1.841}, "electronic_permittivity_r2scan": 3.44, "share_of_exact_exchange": 0.29, "orbitals_of_the_edges_r2scan": {"valence": {"O 2p": 0.985, "Ga 3d": 0.005}, "conduction": {"O 2s": 0.309, "O 2p": 0.053, "Al 3s": 0.129, "Ga 4s": 0.496, "Ga 4p": 0.012}}, "gap_eV": {"r²SCAN": 3.689, "HSE06": 4.825, "dielectric-dependent hybrid": 5.972, "that hybrid with spin–orbit coupling": 5.973}, "structure_before_relaxing_A": {"symbols": ["O", "O", "O", "O", "O", "O", "O", "O", "O", "O", "O", "O", "Al", "Al", "Al", "Ga", "Ga", "Ga", "Ga", "Ga"], "cell": [[5.738, 0.0, 0.0], [-2.903396, 11.732079, 0.0], [0.0, 0.0, 2.991]], "positions": [[0.15212, 1.935793, 0.0], [2.728206, 2.02965, 0.0], [0.034582, 5.819111, 0.0], [2.800022, 5.912968, 0.0], [0.106397, 9.70243, 0.0], [2.682484, 9.796286, 0.0], [4.25172, 0.046928, 1.4955], [1.558095, 3.83639, 1.4955], [4.134182, 3.930247, 1.4955], [-1.299578, 7.801833, 1.4955], [1.276508, 7.895689, 1.4955], [-1.417117, 11.685151, 1.4955], [2.949113, 3.988907, 0.0], [-0.114509, 7.743172, 0.0], [1.337189, 1.877133, 1.4955], [1.497415, 9.854947, 1.4955], [4.300404, 1.055887, 0.0], [-1.4658, 10.676192, 0.0], [-0.014102, 4.810153, 1.4955], [2.848706, 6.921927, 1.4955]]}, "structure_after_relaxing_A": {"symbols": ["O", "O", "O", "O", "O", "O", "O", "O", "O", "O", "O", "O", "Al", "Al", "Al", "Ga", "Ga", "Ga", "Ga", "Ga"], "cell": [[5.738, 0.0, 0.0], [-2.903396, 11.732079, 0.0], [0.0, 0.0, 2.973587]], "positions": [[0.208004, 1.953868, 0.0], [2.710891, 2.075685, 0.0], [0.019542, 5.85516, 0.0], [2.798989, 5.834285, 0.0], [0.080509, 9.649936, 0.0], [2.70541, 9.78351, 0.0], [4.257364, 0.053898, 1.486793], [1.571164, 3.815975, 1.486793], [4.086894, 3.926455, 1.486793], [-1.266184, 7.754303, 1.486793], [1.24166, 7.859703, 1.486793], [-1.412066, 11.775427, 1.486793], [2.919724, 3.990357, 0.0], [-0.10968, 7.711602, 0.0], [1.368629, 1.90306, 1.486793], [1.4819, 9.856323, 1.486793], [4.317412, 1.122059, 0.0], [-1.453386, 10.705687, 0.0], [-0.030738, 4.787496, 1.486793], [2.850003, 6.906006, 1.486793]]}}], "superlattice": {"thicknesses_A": {"β-Al₀.₇₅Ga₁.₂₅O₃": 10.4, "β-AlGaO₃": 10.3}, "atoms_held": [2, 5, 9, 12, 16, 19, 22, 25, 29, 32, 36, 39, 44, 47, 50, 53, 58, 61, 64, 67, 71, 74, 78, 81, 85, 88, 93, 96, 100, 103, 107, 110, 113, 116, 121, 124, 127, 130, 135, 138], "structure_before_relaxing_A": {"symbols": ["O", "O", "O", "O", "O", "O", "O", "O", "O", "O", "O", "O", "O", "O", "O", "O", "O", "O", "O", "O", "O", "O", "O", "O", "O", "O", "O", "O", "O", "O", "O", "O", "O", "O", "O", "O", "O", "O", "O", "O", "O", "O", "Al", "Al", "Al", "Al", "Al", "Al", "Al", "Al", "Al", "Al", "Ga", "Ga", "Ga", "Ga", "Ga", "Ga", "Ga", "Ga", "Ga", "Ga", "Ga", "Ga", "Ga", "Ga", "Ga", "Ga", "Ga", "Ga", "O", "O", "O", "O", "O", "O", "O", "O", "O", "O", "O", "O", "O", "O", "O", "O", "O", "O", "O", "O", "O", "O", "O", "O", "O", "O", "O", "O", "O", "O", "O", "O", "O", "O", "O", "O", "O", "O", "O", "O", "O", "O", "Al", "Al", "Al", "Al", "Al", "Al", "Al", "Al", "Al", "Al", "Al", "Al", "Al", "Al", "Ga", "Ga", "Ga", "Ga", "Ga", "Ga", "Ga", "Ga", "Ga", "Ga", "Ga", "Ga", "Ga", "Ga"], "cell": [[5.738, 0.0, 0.0], [-2.903396, 11.732079, 0.0], [0.0, 0.0, 20.715261]], "positions": [[0.208004, 1.953868, 0.0], [0.208004, 1.953868, 2.973587], [0.208004, 1.953868, 5.947174], [0.208004, 1.953868, 8.920761], [2.710891, 2.075685, 2.973587], [2.710891, 2.075685, 5.947174], [2.710891, 2.075685, 8.920761], [0.019542, 5.85516, 0.0], [0.019542, 5.85516, 2.973587], [0.019542, 5.85516, 5.947174], [0.019542, 5.85516, 8.920761], [2.798989, 5.834285, 2.973587], [2.798989, 5.834285, 5.947174], [2.798989, 5.834285, 8.920761], [0.080509, 9.649936, 0.0], [0.080509, 9.649936, 2.973587], [0.080509, 9.649936, 5.947174], [0.080509, 9.649936, 8.920761], [2.70541, 9.78351, 2.973587], [2.70541, 9.78351, 5.947174], [2.70541, 9.78351, 8.920761], [4.257364, 0.053898, 1.486793], [4.257364, 0.053898, 4.46038], [4.257364, 0.053898, 7.433967], [1.571164, 3.815975, 1.486793], [1.571164, 3.815975, 4.46038], [1.571164, 3.815975, 7.433967], [1.571164, 3.815975, 10.407554], [4.086894, 3.926455, 1.486793], [4.086894, 3.926455, 4.46038], [4.086894, 3.926455, 7.433967], [-1.266184, 7.754303, 1.486793], [-1.266184, 7.754303, 4.46038], [-1.266184, 7.754303, 7.433967], [-1.266184, 7.754303, 10.407554], [1.24166, 7.859703, 1.486793], [1.24166, 7.859703, 4.46038], [1.24166, 7.859703, 7.433967], [1.49133, 0.043348, 1.486793], [1.49133, 0.043348, 4.46038], [1.49133, 0.043348, 7.433967], [1.49133, 0.043348, 10.407554], [2.919724, 3.990357, 0.0], [2.919724, 3.990357, 2.973587], [2.919724, 3.990357, 5.947174], [2.919724, 3.990357, 8.920761], [-0.10968, 7.711602, 2.973587], [-0.10968, 7.711602, 5.947174], [-0.10968, 7.711602, 8.920761], [1.368629, 1.90306, 1.486793], [1.368629, 1.90306, 4.46038], [1.368629, 1.90306, 7.433967], [1.4819, 9.856323, 1.486793], [1.4819, 9.856323, 4.46038], [1.4819, 9.856323, 7.433967], [1.4819, 9.856323, 10.407554], [4.317412, 1.122059, 0.0], [4.317412, 1.122059, 2.973587], [4.317412, 1.122059, 5.947174], [4.317412, 1.122059, 8.920761], [-1.453386, 10.705687, 2.973587], [-1.453386, 10.705687, 5.947174], [-1.453386, 10.705687, 8.920761], [-0.030738, 4.787496, 1.486793], [-0.030738, 4.787496, 4.46038], [-0.030738, 4.787496, 7.433967], [2.850003, 6.906006, 1.486793], [2.850003, 6.906006, 4.46038], [2.850003, 6.906006, 7.433967], [2.850003, 6.906006, 10.407554], [0.19355, 1.927363, 11.880084], [0.19355, 1.927363, 14.825143], [0.19355, 1.927363, 17.770202], [2.715837, 2.057651, 11.880084], [2.715837, 2.057651, 14.825143], [2.715837, 2.057651, 17.770202], [2.715837, 2.057651, 0.0], [0.034072, 5.883899, 11.880084], [0.034072, 5.883899, 14.825143], [0.034072, 5.883899, 17.770202], [2.800532, 5.848181, 11.880084], [2.800532, 5.848181, 14.825143], [2.800532, 5.848181, 17.770202], [2.800532, 5.848181, 0.0], [0.118767, 9.674428, 11.880084], [0.118767, 9.674428, 14.825143], [0.118767, 9.674428, 17.770202], [2.641053, 9.804716, 11.880084], [2.641053, 9.804716, 14.825143], [2.641053, 9.804716, 17.770202], [2.641053, 9.804716, 0.0], [1.348834, 11.71422, 10.407554], [1.348834, 11.71422, 13.352613], [1.348834, 11.71422, 16.297672], [1.348834, 11.71422, 19.242731], [1.570465, 3.808388, 13.352613], [1.570465, 3.808388, 16.297672], [1.570465, 3.808388, 19.242731], [4.092751, 3.938677, 10.407554], [4.092751, 3.938677, 13.352613], [4.092751, 3.938677, 16.297672], [4.092751, 3.938677, 19.242731], [-1.258148, 7.793403, 13.352613], [-1.258148, 7.793403, 16.297672], [-1.258148, 7.793403, 19.242731], [1.264139, 7.923691, 10.407554], [1.264139, 7.923691, 13.352613], [1.264139, 7.923691, 16.297672], [1.264139, 7.923691, 19.242731], [1.48577, 0.017859, 13.352613], [1.48577, 0.017859, 16.297672], [1.48577, 0.017859, 19.242731], [2.921299, 3.988523, 11.880084], [2.921299, 3.988523, 14.825143], [2.921299, 3.988523, 17.770202], [-0.086695, 7.743556, 11.880084], [-0.086695, 7.743556, 14.825143], [-0.086695, 7.743556, 17.770202], [-0.086695, 7.743556, 0.0], [1.365003, 1.877516, 10.407554], [1.365003, 1.877516, 13.352613], [1.365003, 1.877516, 16.297672], [1.365003, 1.877516, 19.242731], [1.469601, 9.854563, 13.352613], [1.469601, 9.854563, 16.297672], [1.469601, 9.854563, 19.242731], [4.309933, 1.069809, 11.880084], [4.309933, 1.069809, 14.825143], [4.309933, 1.069809, 17.770202], [-1.475329, 10.66227, 11.880084], [-1.475329, 10.66227, 14.825143], [-1.475329, 10.66227, 17.770202], [-1.475329, 10.66227, 0.0], [-0.023631, 4.79623, 10.407554], [-0.023631, 4.79623, 13.352613], [-0.023631, 4.79623, 16.297672], [-0.023631, 4.79623, 19.242731], [2.858235, 6.935849, 13.352613], [2.858235, 6.935849, 16.297672], [2.858235, 6.935849, 19.242731]]}, "structure_after_relaxing_A": {"symbols": ["O", "O", "O", "O", "O", "O", "O", "O", "O", "O", "O", "O", "O", "O", "O", "O", "O", "O", "O", "O", "O", "O", "O", "O", "O", "O", "O", "O", "O", "O", "O", "O", "O", "O", "O", "O", "O", "O", "O", "O", "O", "O", "Al", "Al", "Al", "Al", "Al", "Al", "Al", "Al", "Al", "Al", "Ga", "Ga", "Ga", "Ga", "Ga", "Ga", "Ga", "Ga", "Ga", "Ga", "Ga", "Ga", "Ga", "Ga", "Ga", "Ga", "Ga", "Ga", "O", "O", "O", "O", "O", "O", "O", "O", "O", "O", "O", "O", "O", "O", "O", "O", "O", "O", "O", "O", "O", "O", "O", "O", "O", "O", "O", "O", "O", "O", "O", "O", "O", "O", "O", "O", "O", "O", "O", "O", "O", "O", "Al", "Al", "Al", "Al", "Al", "Al", "Al", "Al", "Al", "Al", "Al", "Al", "Al", "Al", "Ga", "Ga", "Ga", "Ga", "Ga", "Ga", "Ga", "Ga", "Ga", "Ga", "Ga", "Ga", "Ga", "Ga"], "cell": [[5.738, 0.0, 0.0], [-2.903396, 11.732079, 0.0], [0.0, 0.0, 20.715261]], "positions": [[0.200259, 1.940125, 0.006878], [0.209266, 1.950978, 2.974002], [0.208004, 1.953868, 5.947174], [0.209871, 1.951985, 8.915464], [2.710744, 2.073399, 2.973494], [2.710891, 2.075685, 5.947174], [2.711085, 2.073387, 8.915672], [0.026712, 5.869853, 0.010104], [0.019886, 5.860317, 2.975479], [0.019542, 5.85516, 5.947174], [0.020005, 5.861788, 8.914743], [2.799171, 5.835623, 2.973895], [2.798989, 5.834285, 5.947174], [2.80042, 5.836845, 8.913939], [0.100404, 9.662558, -0.039653], [0.084143, 9.650268, 2.972132], [0.080509, 9.649936, 5.947174], [0.086079, 9.651073, 8.918054], [2.706435, 9.779844, 2.967898], [2.70541, 9.78351, 5.947174], [2.709383, 9.777515, 8.923001], [4.255713, 0.046876, 1.495038], [4.257364, 0.053898, 4.46038], [4.259474, 0.052678, 7.430831], [1.570838, 3.812844, 1.487314], [1.571164, 3.815975, 4.46038], [1.571839, 3.816751, 7.43238], [1.571839, 3.813861, 10.399922], [4.08882, 3.931405, 1.49238], [4.086894, 3.926455, 4.46038], [4.088198, 3.925572, 7.431071], [-1.264849, 7.77335, 1.487084], [-1.266184, 7.754303, 4.46038], [-1.266562, 7.758614, 7.430703], [-1.264279, 7.775483, 10.400252], [1.245754, 7.868141, 1.485762], [1.24166, 7.859703, 4.46038], [1.241858, 7.860654, 7.430291], [1.486076, 0.028108, 1.483626], [1.49133, 0.043348, 4.46038], [1.492564, 0.042725, 7.432172], [1.487637, 0.029116, 10.404381], [2.920375, 3.989267, 0.010288], [2.919688, 3.989305, 2.974443], [2.919724, 3.990357, 5.947174], [2.919427, 3.990507, 8.914481], [-0.107264, 7.718319, 2.976364], [-0.10968, 7.711602, 5.947174], [-0.106085, 7.71865, 8.913551], [1.3674, 1.892197, 1.486887], [1.368629, 1.90306, 4.46038], [1.369805, 1.901636, 7.431384], [1.491388, 9.858329, 1.4709], [1.4819, 9.856323, 4.46038], [1.483289, 9.857339, 7.435663], [1.492217, 9.858683, 10.416876], [4.313458, 1.094645, -0.003296], [4.318107, 1.121403, 2.9745], [4.317412, 1.122059, 5.947174], [4.318825, 1.123403, 8.914579], [-1.451313, 10.701321, 2.976396], [-1.453386, 10.705687, 5.947174], [-1.449784, 10.70035, 8.914612], [-0.027775, 4.791113, 1.490573], [-0.030738, 4.787496, 4.46038], [-0.030346, 4.787815, 7.432195], [2.855755, 6.912325, 1.492506], [2.850003, 6.906006, 4.46038], [2.850598, 6.909855, 7.429197], [2.85694, 6.913709, 10.394288], [0.201216, 1.941188, 11.87847], [0.19355, 1.927363, 14.825143], [0.192301, 1.930108, 17.770655], [2.714176, 2.066723, 11.878185], [2.715837, 2.057651, 14.825143], [2.716282, 2.059617, 17.770196], [2.713369, 2.066133, 0.007102], [0.027167, 5.870663, 11.875687], [0.034072, 5.883899, 14.825143], [0.03378, 5.878752, 17.772337], [2.80132, 5.841689, 11.877723], [2.800532, 5.848181, 14.825143], [2.800857, 5.846678, 17.770607], [2.799967, 5.841158, 0.007745], [0.102133, 9.66351, 11.923545], [0.118767, 9.674428, 14.825143], [0.116106, 9.674909, 17.768392], [2.675557, 9.793823, 11.940864], [2.641053, 9.804716, 14.825143], [2.639842, 9.808702, 17.763203], [2.673112, 9.795151, -0.057772], [1.353856, 11.778958, 10.391587], [1.350173, 11.719882, 13.346845], [1.348834, 11.71422, 16.297672], [1.349245, 11.720488, 19.250096], [1.570925, 3.811414, 13.355716], [1.570465, 3.808388, 16.297672], [1.57009, 3.810817, 19.243694], [4.089594, 3.930984, 10.394709], [4.092346, 3.933316, 13.350913], [4.092751, 3.938677, 16.297672], [4.090548, 3.933795, 19.248433], [-1.258115, 7.778748, 13.355156], [-1.258148, 7.793403, 16.297672], [-1.258815, 7.775037, 19.243237], [1.246338, 7.868019, 10.400846], [1.261897, 7.916198, 13.355583], [1.264139, 7.923691, 16.297672], [1.261506, 7.915679, 19.240511], [1.49138, 0.031358, 13.360299], [1.48577, 0.017859, 16.297672], [1.489578, 0.032358, 19.239738], [2.920978, 3.990287, 11.875684], [2.921299, 3.988523, 14.825143], [2.921282, 3.989677, 17.770963], [-0.09636, 7.728308, 11.879022], [-0.086695, 7.743556, 14.825143], [-0.088672, 7.737164, 17.772542], [-0.098072, 7.728065, 0.006528], [1.368942, 1.893069, 10.400538], [1.367293, 1.886546, 13.35559], [1.365003, 1.877516, 16.297672], [1.365822, 1.887702, 19.243289], [1.464391, 9.852101, 13.369057], [1.469601, 9.854563, 16.297672], [1.462962, 9.851881, 19.225951], [4.314472, 1.096539, 11.888003], [4.309933, 1.069809, 14.825143], [4.309403, 1.070619, 17.771009], [-1.462328, 10.682639, 11.886879], [-1.475329, 10.66227, 14.825143], [-1.477155, 10.66656, 17.773113], [-1.463719, 10.683075, -0.000827], [-0.02737, 4.790445, 10.397606], [-0.025759, 4.794344, 13.354074], [-0.023631, 4.79623, 16.297672], [-0.026837, 4.792794, 19.246634], [2.854985, 6.932627, 13.350039], [2.858235, 6.935849, 16.297672], [2.853542, 6.92939, 19.248373]]}}, "run_times": ["r²SCAN relaxation of a strained layer in the DFT code, 2 runs (20 atoms): 28 to 32 s each on 16 vCPUs (AMD EPYC, Intel Xeon).", "r²SCAN bands and permittivity of a strained layer in the DFT code, 2 runs (20 atoms): 78 to 142 s each on 16 vCPUs (AMD EPYC, Intel Xeon).", "r²SCAN, HSE06, dielectric-dependent hybrid and spin–orbit levels of a strained layer in the DFT code, 2 runs (20 atoms): 47 to 82 s each on 16 vCPUs (AMD EPYC).", "r²SCAN relaxation of the superlattice (140 atoms): 97 s on 16 vCPUs (AMD EPYC)."]}